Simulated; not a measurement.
{"formula": "Si7C", "space_group": "P-43m", "property": "core-level binding energy in X-ray photoemission", "of": {"line": "C 1s"}, "method": {"name": "HSE06 without the valence electrons' spin–orbit coupling, with a core electron taken out of one atom in a supercell of 32 atoms, and the valence electrons relaxed (ΔSCF)", "program": "The DFT code for the core holes in HSE06, with its own PAW data, and the DFT code for the rest", "known_error": "In our tests without moments, this calculation in HSE06 missed 25 measured lines of B to Ti by 0.45 eV on average, mostly on the low side. None of those tests took the electron out of a crystal that is treated as having no gap, as is done here."}, "notes": ["The energies are the calculation's own, with no measured line to set their scale. In the supercell, the DFT code's search for a lower state of the electrons was off. Satellites, vibrations and surfaces are left out."], "values": {"binding_energy_from_the_fermi_level_eV": 283.14, "counted_from": "the Fermi level"}, "structure": {"cell": {"a": 5.172}, "sites": [["Si", "3c", 0, 0.5, 0.5], ["Si", "4e", 0.2249, 0.2249, 0.2249], ["C", "1a", 0, 0, 0]], "relaxed_in": "r²SCAN", "starting_structure": "an ordered model of a disordered alloy, made by putting other elements into a structure from the Materials Project or the Crystallography Open Database and relaxing it with the learned potential PET-OMat"}, "ground_state": {"method": "r²SCAN", "program": "dft", "energy_above_hull_meV_per_atom": 261, "magnetic_order": "none"}, "notes_on_the_results": {"notes": ["The same calculation in plain r²SCAN gives 283.64 eV. Part of that difference is the core's own, and alike in all of the element's crystals.", "In rigid bands the hole's electron would lie 0.68 eV above the Fermi level on average, so it was taken out of the supercell. The charged supercell's potential is aligned by the far atoms, with no other correction for its images. The crystal may not screen that charge fully, which would leave the energy a little too low. We haven't tested the supercell's size in HSE06. In HSE06 its levels on this calculation's k-points leave a gap of 0.2 eV. The Fermi level's place within it is set by the smearing, so an energy that is counted from it is uncertain by up to that much.", "With the hole, the DFT code held the valence electrons' net moment at zero.", "The DFT code warns that the energy may depend on the supercell's size."]}, "run_times": {"this_property": ["HSE06 single point (8 atoms, 256 k-points): 18 s on 16 vCPUs (AMD EPYC).", "r²SCAN single point (8 atoms, 256 k-points): 4 s on 4 vCPUs (AMD EPYC).", "HSE06 ΔSCF core-level binding energy from a ground state and a spin-polarised core-hole run (32 atoms, 4×4×4 k-mesh): 1.8 min on 16 vCPUs (Intel Xeon).", "r²SCAN ΔSCF core-level binding energy from a ground state and a spin-polarised core-hole run (32 atoms, 4×4×4 k-mesh): 37 s on 16 vCPUs (Intel Xeon).", "Together these used 44 vCPU-minutes."]}}